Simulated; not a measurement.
{"material": "amorphous Nb₀.₉Si₀.₁O₂.₄₅ on GaN", "family": "amorphous insulators on GaN and silicon carbide", "design": {"channel": "GaN", "host": "Nb", "guest": "Si", "share": 0.1, "nitrogen": 0}, "what": "one periodic stack of amorphous Nb₀.₉Si₀.₁O₂.₄₅ and GaN(0001), with two interfaces", "formula": "Ga120Nb28H18N120O85Si3", "method": "Quenched from the melt with the learned potential PET-MAD, and partly relaxed in r²SCAN with the channel's inner planes held. The barriers use this stack's line-up, HSE06 edges for the channel, and dielectric-dependent PBE0 edges for the vibrating glass. The channel is two mirrored halves, whose backs are capped with hydrogen and face each other across a gap.", "check_against_measurements": {"summary": "Barriers for holes were compared with 18 photoemission values from three groups, mostly of simple oxides on GaN. A change of insulator within one group's values was 0.63 eV off, against 1.03 eV for predicting no change, but among the metal oxides alone it was hardly better than predicting no change. Barriers for electrons failed the same check (1.6 eV off, no better than no change), and oxynitrides, the interface's own dipole and the other properties are unchecked.", "properties": {"barrier for holes": {"bar": "missed, with an error in a change of 0.63 eV, where 0.5 was allowed and predicting no change gives 1.03", "least_change_taken_as_resolved": "0.65 eV"}}, "failed": {"barrier for electrons": "an error in a change of 1.63 eV, against a bar of 0.50 and 1.60 for predicting no change"}}, "known_limit": "Against 12 measured cases on GaN and SiC, ten of this method's conduction edges were within about 0.8 eV, as often high as low. MgO's was about 3 eV too low, and that of an oxide of Al and Ti 1.5 eV too high. So a change in the barrier for electrons between insulators was no better than predicting none.", "caveats": ["By our own rule, a cell is partly crystallised if its cations' strongest Bragg peak is over half a perfect crystal's. Glassy ones have 0.15 to 0.4 of it, and some lie between.", "The hybrid's gaps of these glasses can miss those of real films by about 2 eV either way. Silica's is 9.9 eV against a measured 8.9 (Afanas'ev and Stesmans, 2000), and MgO's barriers on GaN are 2.3 eV for holes and 0.1 for electrons, against a measured 1.2 and 2.8 (Supardan and colleagues, 2019)."], "quench_ps": 13.8, "partly_crystallised": false, "strongest_bragg_peak_of_the_cations": 0.234, "barriers_ev": {"electrons": 0.67, "holes": 1.395}, "r2scan_gap_at_one_k_point_ev": 2.429, "largest_force_left_ev_angstrom": 0.084, "structure_from_learned_potential": {"lattice_angstrom": [[9.567, 5.524, 0.0], [-9.567, 5.524, 0.0], [0.0, 0.0, 48.531]], "sites_fractional": [["Ga", 0.9985, 0.4962, 0.5757], ["Ga", 0.1649, 0.8307, 0.5769], ["Ga", 0.0003, 0.0021, 0.5782], ["Ga", 0.1682, 0.3315, 0.5778], ["Ga", 0.3293, 0.6647, 0.5786], ["Ga", 0.3341, 0.1671, 0.5772], ["Ga", 0.5083, 0.503, 0.5775], ["Ga", 0.6687, 0.8364, 0.5785], ["Ga", 0.4996, 0.9999, 0.5769], ["Ga", 0.6646, 0.3325, 0.5797], ["Ga", 0.8342, 0.6659, 0.5787], ["Ga", 0.8322, 0.1675, 0.5773], ["N", 0.1664, 0.6648, 0.5634], ["N", 0.3317, 0.9985, 0.565], ["N", 0.1681, 0.1655, 0.5643], ["N", 0.3374, 0.5005, 0.5661], ["N", 0.4987, 0.8311, 0.5656], ["N", 0.5008, 0.3325, 0.5646], ["N", 0.6725, 0.6733, 0.5646], ["N", 0.8332, 0.0019, 0.5649], ["N", 0.6661, 0.1686, 0.5643], ["N", 0.8286, 0.4975, 0.5648], ["N", 0.998, 0.8342, 0.5651], ["N", 0.001, 0.3308, 0.5644], ["Ga", 0.1671, 0.6666, 0.5241], ["Ga", 0.333, 0.9998, 0.5246], ["Ga", 0.1668, 0.1663, 0.5245], ["Ga", 0.334, 0.5002, 0.5252], ["Ga", 0.4999, 0.8327, 0.525], ["Ga", 0.5007, 0.3332, 0.5247], ["Ga", 0.6682, 0.6681, 0.5247], ["Ga", 0.8333, 0.0001, 0.5248], ["Ga", 0.6669, 0.1678, 0.5246], ["Ga", 0.8318, 0.4995, 0.5247], ["Ga", 0.9992, 0.8333, 0.5249], ["Ga", 0.0001, 0.3327, 0.5244], ["N", 0.0, 0.5, 0.5114], ["N", 0.1667, 0.8333, 0.5114], ["N", 0.0, 0.0, 0.5114], ["N", 0.1667, 0.3333, 0.5114], ["N", 0.3333, 0.6667, 0.5114], ["N", 0.3333, 0.1667, 0.5114], ["N", 0.5, 0.5, 0.5114], ["N", 0.6667, 0.8333, 0.5114], ["N", 0.5, 0.0, 0.5114], ["N", 0.6667, 0.3333, 0.5114], ["N", 0.8333, 0.6667, 0.5114], ["N", 0.8333, 0.1667, 0.5114], ["Ga", 0.0, 0.5, 0.4711], ["Ga", 0.1667, 0.8333, 0.4711], ["Ga", 0.0, 0.0, 0.4711], ["Ga", 0.1667, 0.3333, 0.4711], ["Ga", 0.3333, 0.6667, 0.4711], ["Ga", 0.3333, 0.1667, 0.4711], ["Ga", 0.5, 0.5, 0.4711], ["Ga", 0.6667, 0.8333, 0.4711], ["Ga", 0.5, 0.0, 0.4711], ["Ga", 0.6667, 0.3333, 0.4711], ["Ga", 0.8333, 0.6667, 0.4711], ["Ga", 0.8333, 0.1667, 0.4711], ["N", 0.1667, 0.6667, 0.4579], ["N", 0.3333, 1.0, 0.4579], ["N", 0.1667, 0.1667, 0.4579], ["N", 0.3333, 0.5, 0.4579], ["N", 0.5, 0.8333, 0.4579], ["N", 0.5, 0.3333, 0.4579], ["N", 0.6667, 0.6667, 0.4579], ["N", 0.8333, 1.0, 0.4579], ["N", 0.6667, 0.1667, 0.4579], ["N", 0.8333, 0.5, 0.4579], ["N", 0.0, 0.8333, 0.4579], ["N", 1.0, 0.3333, 0.4579], ["Ga", 0.1667, 0.6667, 0.4176], ["Ga", 0.3333, 1.0, 0.4176], ["Ga", 0.1667, 0.1667, 0.4176], ["Ga", 0.3333, 0.5, 0.4176], ["Ga", 0.5, 0.8333, 0.4176], ["Ga", 0.5, 0.3333, 0.4176], ["Ga", 0.6667, 0.6667, 0.4176], ["Ga", 0.8333, 1.0, 0.4176], ["Ga", 0.6667, 0.1667, 0.4176], ["Ga", 0.8333, 0.5, 0.4176], ["Ga", 0.0, 0.8333, 0.4176], ["Ga", 1.0, 0.3333, 0.4176], ["N", 0.0, 0.5, 0.4044], ["N", 0.1667, 0.8333, 0.4044], ["N", 0.0, 0.0, 0.4044], ["N", 0.1667, 0.3333, 0.4044], ["N", 0.3333, 0.6667, 0.4044], ["N", 0.3333, 0.1667, 0.4044], ["N", 0.5, 0.5, 0.4044], ["N", 0.6667, 0.8333, 0.4044], ["N", 0.5, 0.0, 0.4044], ["N", 0.6667, 0.3333, 0.4044], ["N", 0.8333, 0.6667, 0.4044], ["N", 0.8333, 0.1667, 0.4044], ["Ga", 0.0, 0.5, 0.3641], ["Ga", 0.1667, 0.8333, 0.3641], ["Ga", 0.0, 0.0, 0.3641], ["Ga", 0.1667, 0.3333, 0.3641], ["Ga", 0.3333, 0.6667, 0.3641], ["Ga", 0.3333, 0.1667, 0.3641], ["Ga", 0.5, 0.5, 0.3641], ["Ga", 0.6667, 0.8333, 0.3641], ["Ga", 0.5, 0.0, 0.3641], ["Ga", 0.6667, 0.3333, 0.3641], ["Ga", 0.8333, 0.6667, 0.3641], ["Ga", 0.8333, 0.1667, 0.3641], ["N", 0.1667, 0.6667, 0.3509], ["N", 0.3333, 1.0, 0.3509], ["N", 0.1667, 0.1667, 0.3509], ["N", 0.3333, 0.5, 0.3509], ["N", 0.5, 0.8333, 0.3509], ["N", 0.5, 0.3333, 0.3509], ["N", 0.6667, 0.6667, 0.3509], ["N", 0.8333, 1.0, 0.3509], ["N", 0.6667, 0.1667, 0.3509], ["N", 0.8333, 0.5, 0.3509], ["N", 0.0, 0.8333, 0.3509], ["N", 1.0, 0.3333, 0.3509], ["H", 0.3333, 1.0, 0.3299], ["H", 0.1667, 0.1667, 0.3299], ["H", 0.3333, 0.5, 0.3299], ["H", 0.5, 0.8333, 0.3299], ["H", 0.6667, 0.6667, 0.3299], ["H", 0.6667, 0.1667, 0.3299], ["H", 0.8333, 0.5, 0.3299], ["H", 0.0, 0.8333, 0.3299], ["H", 1.0, 0.3333, 0.3299], ["Ga", 0.0028, 0.5045, 0.0005], ["Ga", 0.1658, 0.8385, 0.998], ["Ga", 0.999, 0.9984, 0.003], ["Ga", 0.1688, 0.3358, 0.0004], ["Ga", 0.3356, 0.6661, 0.0013], ["Ga", 0.3323, 0.174, 0.9991], ["Ga", 0.5033, 0.5047, 0.0011], ["Ga", 0.6695, 0.8373, 0.0024], ["Ga", 0.4953, 0.9981, 0.999], ["Ga", 0.6681, 0.3379, 0.9974], ["Ga", 0.835, 0.669, 0.002], ["Ga", 0.8366, 0.1679, 0.9996], ["N", 0.1693, 0.6731, 0.0126], ["N", 0.3323, 0.0059, 0.0121], ["N", 0.1657, 0.1692, 0.0139], ["N", 0.3348, 0.4992, 0.0142], ["N", 0.4999, 0.8353, 0.0134], ["N", 0.5034, 0.3362, 0.0124], ["N", 0.6684, 0.6696, 0.0152], ["N", 0.8352, 0.0047, 0.0144], ["N", 0.666, 0.1677, 0.0105], ["N", 0.8339, 0.4989, 0.0128], ["N", 0.0022, 0.8323, 0.0146], ["N", 0.0016, 0.3365, 0.0129], ["Ga", 0.1669, 0.6683, 0.0531], ["Ga", 0.3326, 0.0007, 0.0527], ["Ga", 0.1674, 0.1676, 0.0537], ["Ga", 0.3337, 0.4996, 0.0539], ["Ga", 0.4998, 0.8337, 0.0536], ["Ga", 0.5008, 0.3335, 0.0529], ["Ga", 0.6669, 0.6668, 0.0544], ["Ga", 0.8337, 0.0009, 0.0541], ["Ga", 0.6664, 0.167, 0.0523], ["Ga", 0.833, 0.4992, 0.0532], ["Ga", 0.0009, 0.8328, 0.0541], ["Ga", 0.0005, 0.3336, 0.0533], ["N", 0.0, 0.5, 0.0667], ["N", 0.1667, 0.8333, 0.0667], ["N", 0.0, 0.0, 0.0667], ["N", 0.1667, 0.3333, 0.0667], ["N", 0.3333, 0.6667, 0.0667], ["N", 0.3333, 0.1667, 0.0667], ["N", 0.5, 0.5, 0.0667], ["N", 0.6667, 0.8333, 0.0667], ["N", 0.5, 0.0, 0.0667], ["N", 0.6667, 0.3333, 0.0667], ["N", 0.8333, 0.6667, 0.0667], ["N", 0.8333, 0.1667, 0.0667], ["Ga", 0.0, 0.5, 0.107], ["Ga", 0.1667, 0.8333, 0.107], ["Ga", 0.0, 0.0, 0.107], ["Ga", 0.1667, 0.3333, 0.107], ["Ga", 0.3333, 0.6667, 0.107], ["Ga", 0.3333, 0.1667, 0.107], ["Ga", 0.5, 0.5, 0.107], ["Ga", 0.6667, 0.8333, 0.107], ["Ga", 0.5, 0.0, 0.107], ["Ga", 0.6667, 0.3333, 0.107], ["Ga", 0.8333, 0.6667, 0.107], ["Ga", 0.8333, 0.1667, 0.107], ["N", 0.1667, 0.6667, 0.1202], ["N", 0.3333, 1.0, 0.1202], ["N", 0.1667, 0.1667, 0.1202], ["N", 0.3333, 0.5, 0.1202], ["N", 0.5, 0.8333, 0.1202], ["N", 0.5, 0.3333, 0.1202], ["N", 0.6667, 0.6667, 0.1202], ["N", 0.8333, 1.0, 0.1202], ["N", 0.6667, 0.1667, 0.1202], ["N", 0.8333, 0.5, 0.1202], ["N", 0.0, 0.8333, 0.1202], ["N", 1.0, 0.3333, 0.1202], ["Ga", 0.1667, 0.6667, 0.1605], ["Ga", 0.3333, 1.0, 0.1605], ["Ga", 0.1667, 0.1667, 0.1605], ["Ga", 0.3333, 0.5, 0.1605], ["Ga", 0.5, 0.8333, 0.1605], ["Ga", 0.5, 0.3333, 0.1605], ["Ga", 0.6667, 0.6667, 0.1605], ["Ga", 0.8333, 1.0, 0.1605], ["Ga", 0.6667, 0.1667, 0.1605], ["Ga", 0.8333, 0.5, 0.1605], ["Ga", 0.0, 0.8333, 0.1605], ["Ga", 1.0, 0.3333, 0.1605], ["N", 0.0, 0.5, 0.1737], ["N", 0.1667, 0.8333, 0.1737], ["N", 0.0, 0.0, 0.1737], ["N", 0.1667, 0.3333, 0.1737], ["N", 0.3333, 0.6667, 0.1737], ["N", 0.3333, 0.1667, 0.1737], ["N", 0.5, 0.5, 0.1737], ["N", 0.6667, 0.8333, 0.1737], ["N", 0.5, 0.0, 0.1737], ["N", 0.6667, 0.3333, 0.1737], ["N", 0.8333, 0.6667, 0.1737], ["N", 0.8333, 0.1667, 0.1737], ["Ga", 0.0, 0.5, 0.2141], ["Ga", 0.1667, 0.8333, 0.2141], ["Ga", 0.0, 0.0, 0.2141], ["Ga", 0.1667, 0.3333, 0.2141], ["Ga", 0.3333, 0.6667, 0.2141], ["Ga", 0.3333, 0.1667, 0.2141], ["Ga", 0.5, 0.5, 0.2141], ["Ga", 0.6667, 0.8333, 0.2141], ["Ga", 0.5, 0.0, 0.2141], ["Ga", 0.6667, 0.3333, 0.2141], ["Ga", 0.8333, 0.6667, 0.2141], ["Ga", 0.8333, 0.1667, 0.2141], ["N", 0.1667, 0.6667, 0.2273], ["N", 0.3333, 1.0, 0.2273], ["N", 0.1667, 0.1667, 0.2273], ["N", 0.3333, 0.5, 0.2273], ["N", 0.5, 0.8333, 0.2273], ["N", 0.5, 0.3333, 0.2273], ["N", 0.6667, 0.6667, 0.2273], ["N", 0.8333, 1.0, 0.2273], ["N", 0.6667, 0.1667, 0.2273], ["N", 0.8333, 0.5, 0.2273], ["N", 0.0, 0.8333, 0.2273], ["N", 1.0, 0.3333, 0.2273], ["H", 0.3333, 1.0, 0.2483], ["H", 0.1667, 0.1667, 0.2483], ["H", 0.3333, 0.5, 0.2483], ["H", 0.5, 0.8333, 0.2483], ["H", 0.6667, 0.6667, 0.2483], ["H", 0.6667, 0.1667, 0.2483], ["H", 0.8333, 0.5, 0.2483], ["H", 0.0, 0.8333, 0.2483], ["H", 1.0, 0.3333, 0.2483], ["O", 0.8856, 0.8349, 0.9212], ["O", 0.9421, 0.7624, 0.7773], ["Nb", 0.6603, 0.1546, 0.636], ["Si", 0.2449, 0.2679, 0.9427], ["Nb", 0.8939, 0.3095, 0.7953], ["O", 0.0815, 0.6329, 0.7436], ["O", 0.6741, 0.3585, 0.9586], ["O", 0.4852, 0.7227, 0.6596], ["O", 0.8065, 0.4821, 0.6626], ["O", 0.7944, 0.0321, 0.9047], ["O", 0.0052, 0.0898, 0.8571], ["O", 0.497, 0.9444, 0.9064], ["O", 0.9941, 0.4603, 0.7074], ["O", 0.5245, 0.7197, 0.8064], ["O", 0.451, 0.9579, 0.9621], ["Si", 0.3081, 0.1089, 0.7444], ["O", 0.9922, 0.5049, 0.6128], ["O", 0.003, 0.2984, 0.7672], ["Nb", 0.1667, 0.5302, 0.9403], ["O", 0.7408, 0.1426, 0.8036], ["O", 0.6092, 0.0661, 0.7139], ["O", 0.7159, 0.8752, 0.8593], ["O", 0.811, 0.1723, 0.6156], ["Nb", 0.6833, 0.6908, 0.9469], ["Nb", 0.0479, 0.1711, 0.6412], ["O", 0.7836, 0.2444, 0.6711], ["O", 0.2242, 0.5682, 0.6826], ["O", 0.3287, 0.6621, 0.7576], ["O", 0.8621, 0.0369, 0.6592], ["Nb", 0.141, 0.2556, 0.8347], ["Nb", 0.682, 0.8412, 0.6546], ["O", 0.5185, 0.2008, 0.8162], ["O", 0.0138, 0.977, 0.9665], ["Nb", 0.0442, 0.6687, 0.779], ["O", 0.0222, 0.5093, 0.9619], ["O", 0.866, 0.6488, 0.6178], ["O", 0.5474, 0.3051, 0.8975], ["O", 0.8826, 0.5159, 0.9034], ["Nb", 0.4238, 0.3713, 0.8857], ["O", 0.5032, 0.3997, 0.6606], ["Nb", 0.7643, 0.0736, 0.6943], ["O", 0.1248, 0.1363, 0.9246], ["Nb", 0.0739, 0.2182, 0.7405], ["O", 0.1957, 0.9992, 0.7662], ["O", 0.279, 0.2525, 0.8644], ["O", 0.9805, 0.5174, 0.8022], ["Nb", 0.0363, 0.9566, 0.7891], ["O", 0.6805, 0.8461, 0.6167], ["Nb", 0.6851, 0.5242, 0.6432], ["O", 0.0701, 0.6363, 0.6561], ["Nb", 0.3423, 0.8975, 0.9306], ["O", 0.8243, 0.6707, 0.9646], ["O", 0.3542, 0.7943, 0.7123], ["Nb", 0.2044, 0.5877, 0.723], ["O", 0.3031, 0.6539, 0.6163], ["O", 0.5319, 0.5439, 0.9639], ["O", 0.4607, 0.1836, 0.7579], ["O", 0.1567, 0.3054, 0.6149], ["Nb", 0.8899, 0.9119, 0.8435], ["O", 0.2201, 0.7925, 0.7894], ["O", 0.7594, 0.2515, 0.9158], ["O", 0.2914, 0.0243, 0.9206], ["O", 0.449, 0.7467, 0.8695], ["Nb", 0.4279, 0.9677, 0.6966], ["O", 0.1492, 0.1713, 0.8039], ["Nb", 0.0844, 0.9466, 0.9348], ["O", 0.3232, 0.0312, 0.7161], ["O", 0.4989, 0.9585, 0.7809], ["O", 0.315, 0.6255, 0.9644], ["O", 0.0617, 0.9166, 0.825], ["Nb", 0.4243, 0.6342, 0.8385], ["O", 0.1787, 0.3457, 0.9614], ["O", 0.3245, 0.2137, 0.9624], ["O", 0.7225, 0.6943, 0.6599], ["Nb", 0.6088, 0.8697, 0.8917], ["O", 0.5848, 0.5225, 0.6119], ["O", 0.6124, 0.9935, 0.663], ["O", 0.6973, 0.568, 0.9152], ["O", 0.5933, 0.7364, 0.9147], ["O", 0.0791, 0.8063, 0.905], ["Nb", 0.5807, 0.169, 0.7864], ["O", 0.3001, 0.6864, 0.8241], ["O", 0.5178, 0.0214, 0.6145], ["O", 0.0589, 0.3628, 0.9158], ["Nb", 0.9601, 0.4356, 0.6714], ["O", 0.691, 0.8422, 0.965], ["Nb", 0.376, 0.2156, 0.652], ["O", 0.3324, 0.87, 0.6621], ["O", 0.139, 0.7977, 0.6137], ["O", 0.9471, 0.1718, 0.7116], ["O", 0.4737, 0.1337, 0.6662], ["O", 0.0043, 0.304, 0.8273], ["Si", 0.0161, 0.6515, 0.6253], ["O", 0.3438, 0.3857, 0.9194], ["O", 0.7108, 0.8896, 0.6972], ["O", 0.7542, 0.3376, 0.7764], ["Nb", 0.8873, 0.1969, 0.9246], ["O", 0.1911, 0.1655, 0.6632], ["O", 0.6571, 0.3172, 0.6193], ["Nb", 0.3915, 0.7722, 0.7887], ["O", 0.8616, 0.1693, 0.9617], ["O", 0.0339, 0.3267, 0.6583], ["Nb", 0.3057, 0.6968, 0.6531], ["O", 0.0019, 0.0274, 0.6155], ["O", 0.2335, 0.6937, 0.9198], ["Nb", 0.8937, 0.6934, 0.8972], ["O", 0.1649, 0.853, 0.9592], ["O", 0.2029, 0.4266, 0.7304], ["O", 0.8681, 0.7383, 0.8618], ["O", 0.2403, 0.2042, 0.7344], ["O", 0.3514, 0.1815, 0.6154], ["O", 0.4996, 0.5307, 0.8655], ["Nb", 0.705, 0.3908, 0.9213], ["O", 0.9861, 0.0516, 0.759], ["O", 0.2895, 0.4445, 0.8312], ["O", 0.8575, 0.9309, 0.8071]]}, "structure_after_r2scan": {"lattice_angstrom": [[9.567, 5.524, 0.0], [-9.567, 5.524, 0.0], [0.0, 0.0, 48.531]], "sites_fractional": [["Ga", 0.9978, 0.4955, 0.5758], ["Ga", 0.1643, 0.8299, 0.5771], ["Ga", 0.9991, 0.0009, 0.5783], ["Ga", 0.1667, 0.3304, 0.5779], ["Ga", 0.3283, 0.6634, 0.5791], ["Ga", 0.3335, 0.1666, 0.5772], ["Ga", 0.5075, 0.5017, 0.5776], ["Ga", 0.6675, 0.835, 0.5788], ["Ga", 0.499, 0.9989, 0.5771], ["Ga", 0.6639, 0.3316, 0.5797], ["Ga", 0.8336, 0.6649, 0.5788], ["Ga", 0.8311, 0.1666, 0.5776], ["N", 0.1662, 0.664, 0.5637], ["N", 0.3313, 0.998, 0.5652], ["N", 0.1672, 0.1647, 0.5644], ["N", 0.3364, 0.4993, 0.5664], ["N", 0.4977, 0.8299, 0.5658], ["N", 0.5004, 0.3318, 0.5646], ["N", 0.6719, 0.6723, 0.5648], ["N", 0.8319, 0.0009, 0.5651], ["N", 0.6656, 0.1679, 0.5645], ["N", 0.8282, 0.497, 0.5648], ["N", 0.9974, 0.8333, 0.5652], ["N", 1.0, 0.3299, 0.5645], ["Ga", 0.1672, 0.6665, 0.5242], ["Ga", 0.333, 0.9998, 0.5247], ["Ga", 0.1666, 0.1662, 0.5246], ["Ga", 0.3339, 0.5001, 0.5253], ["Ga", 0.4997, 0.8325, 0.5251], ["Ga", 0.5007, 0.3331, 0.5247], ["Ga", 0.6682, 0.6682, 0.5248], ["Ga", 0.833, 0.0, 0.5249], ["Ga", 0.6669, 0.1677, 0.5246], ["Ga", 0.8317, 0.4994, 0.5248], ["Ga", 0.9991, 0.8333, 0.5249], ["Ga", 0.9999, 0.3326, 0.5244], ["N", 0.0, 0.5, 0.5114], ["N", 0.1667, 0.8333, 0.5114], ["N", 0.0, 0.0, 0.5114], ["N", 0.1667, 0.3333, 0.5114], ["N", 0.3333, 0.6667, 0.5114], ["N", 0.3333, 0.1667, 0.5114], ["N", 0.5, 0.5, 0.5114], ["N", 0.6667, 0.8333, 0.5114], ["N", 0.5, 0.0, 0.5114], ["N", 0.6667, 0.3333, 0.5114], ["N", 0.8333, 0.6667, 0.5114], ["N", 0.8333, 0.1667, 0.5114], ["Ga", 0.0, 0.5, 0.4711], ["Ga", 0.1667, 0.8333, 0.4711], ["Ga", 0.0, 0.0, 0.4711], ["Ga", 0.1667, 0.3333, 0.4711], ["Ga", 0.3333, 0.6667, 0.4711], ["Ga", 0.3333, 0.1667, 0.4711], ["Ga", 0.5, 0.5, 0.4711], ["Ga", 0.6667, 0.8333, 0.4711], ["Ga", 0.5, 0.0, 0.4711], ["Ga", 0.6667, 0.3333, 0.4711], ["Ga", 0.8333, 0.6667, 0.4711], ["Ga", 0.8333, 0.1667, 0.4711], ["N", 0.1667, 0.6667, 0.4579], ["N", 0.3333, 1.0, 0.4579], ["N", 0.1667, 0.1667, 0.4579], ["N", 0.3333, 0.5, 0.4579], ["N", 0.5, 0.8333, 0.4579], ["N", 0.5, 0.3333, 0.4579], ["N", 0.6667, 0.6667, 0.4579], ["N", 0.8333, 1.0, 0.4579], ["N", 0.6667, 0.1667, 0.4579], ["N", 0.8333, 0.5, 0.4579], ["N", 0.0, 0.8333, 0.4579], ["N", 1.0, 0.3333, 0.4579], ["Ga", 0.1667, 0.6667, 0.4176], ["Ga", 0.3333, 1.0, 0.4176], ["Ga", 0.1667, 0.1667, 0.4176], ["Ga", 0.3333, 0.5, 0.4176], ["Ga", 0.5, 0.8333, 0.4176], ["Ga", 0.5, 0.3333, 0.4176], ["Ga", 0.6667, 0.6667, 0.4176], ["Ga", 0.8333, 1.0, 0.4176], ["Ga", 0.6667, 0.1667, 0.4176], ["Ga", 0.8333, 0.5, 0.4176], ["Ga", 0.0, 0.8333, 0.4176], ["Ga", 1.0, 0.3333, 0.4176], ["N", 0.0, 0.5, 0.4044], ["N", 0.1667, 0.8333, 0.4044], ["N", 0.0, 0.0, 0.4044], ["N", 0.1667, 0.3333, 0.4044], ["N", 0.3333, 0.6667, 0.4044], ["N", 0.3333, 0.1667, 0.4044], ["N", 0.5, 0.5, 0.4044], ["N", 0.6667, 0.8333, 0.4044], ["N", 0.5, 0.0, 0.4044], ["N", 0.6667, 0.3333, 0.4044], ["N", 0.8333, 0.6667, 0.4044], ["N", 0.8333, 0.1667, 0.4044], ["Ga", 0.0, 0.5, 0.3641], ["Ga", 0.1667, 0.8333, 0.3641], ["Ga", 0.0, 0.0, 0.3641], ["Ga", 0.1667, 0.3333, 0.3641], ["Ga", 0.3333, 0.6667, 0.3641], ["Ga", 0.3333, 0.1667, 0.3641], ["Ga", 0.5, 0.5, 0.3641], ["Ga", 0.6667, 0.8333, 0.3641], ["Ga", 0.5, 0.0, 0.3641], ["Ga", 0.6667, 0.3333, 0.3641], ["Ga", 0.8333, 0.6667, 0.3641], ["Ga", 0.8333, 0.1667, 0.3641], ["N", 0.1667, 0.6667, 0.3509], ["N", 0.3333, 1.0, 0.3509], ["N", 0.1667, 0.1667, 0.3509], ["N", 0.3333, 0.5, 0.3509], ["N", 0.5, 0.8333, 0.3509], ["N", 0.5, 0.3333, 0.3509], ["N", 0.6667, 0.6667, 0.3509], ["N", 0.8333, 1.0, 0.3509], ["N", 0.6667, 0.1667, 0.3509], ["N", 0.8333, 0.5, 0.3509], ["N", 0.0, 0.8333, 0.3509], ["N", 1.0, 0.3333, 0.3509], ["H", 0.3333, 1.0, 0.3299], ["H", 0.1667, 0.1667, 0.3299], ["H", 0.3333, 0.5, 0.3299], ["H", 0.5, 0.8333, 0.3299], ["H", 0.6667, 0.6667, 0.3299], ["H", 0.6667, 0.1667, 0.3299], ["H", 0.8333, 0.5, 0.3299], ["H", 0.0, 0.8333, 0.3299], ["H", 1.0, 0.3333, 0.3299], ["Ga", 0.002, 0.5032, 0.0005], ["Ga", 0.1651, 0.8368, 0.9981], ["Ga", 0.9986, 0.9971, 0.0028], ["Ga", 0.1685, 0.3345, 0.0003], ["Ga", 0.3341, 0.6643, 0.001], ["Ga", 0.3314, 0.1722, 0.9991], ["Ga", 0.5025, 0.5034, 0.001], ["Ga", 0.6686, 0.8355, 0.002], ["Ga", 0.4942, 0.9963, 0.9986], ["Ga", 0.6675, 0.3361, 0.9976], ["Ga", 0.8339, 0.6675, 0.002], ["Ga", 0.8363, 0.1665, 0.9995], ["N", 0.1686, 0.6717, 0.0126], ["N", 0.3318, 0.0044, 0.012], ["N", 0.1651, 0.168, 0.0139], ["N", 0.3342, 0.4981, 0.0142], ["N", 0.4992, 0.8338, 0.0131], ["N", 0.5025, 0.3348, 0.0124], ["N", 0.6677, 0.6684, 0.0151], ["N", 0.8344, 0.0027, 0.0143], ["N", 0.6655, 0.1659, 0.0105], ["N", 0.8333, 0.4977, 0.0129], ["N", 0.0016, 0.8311, 0.0146], ["N", 0.0014, 0.3353, 0.0128], ["Ga", 0.1668, 0.6681, 0.0531], ["Ga", 0.3326, 0.0005, 0.0526], ["Ga", 0.1671, 0.1674, 0.0537], ["Ga", 0.3336, 0.4995, 0.0539], ["Ga", 0.4997, 0.8335, 0.0534], ["Ga", 0.5006, 0.3334, 0.0529], ["Ga", 0.6667, 0.6667, 0.0543], ["Ga", 0.8335, 0.0006, 0.054], ["Ga", 0.6662, 0.1666, 0.0523], ["Ga", 0.8329, 0.4991, 0.0533], ["Ga", 0.0008, 0.8326, 0.054], ["Ga", 0.0005, 0.3335, 0.0532], ["N", 0.0, 0.5, 0.0667], ["N", 0.1667, 0.8333, 0.0667], ["N", 0.0, 0.0, 0.0667], ["N", 0.1667, 0.3333, 0.0667], ["N", 0.3333, 0.6667, 0.0667], ["N", 0.3333, 0.1667, 0.0667], ["N", 0.5, 0.5, 0.0667], ["N", 0.6667, 0.8333, 0.0667], ["N", 0.5, 0.0, 0.0667], ["N", 0.6667, 0.3333, 0.0667], ["N", 0.8333, 0.6667, 0.0667], ["N", 0.8333, 0.1667, 0.0667], ["Ga", 0.0, 0.5, 0.107], ["Ga", 0.1667, 0.8333, 0.107], ["Ga", 0.0, 0.0, 0.107], ["Ga", 0.1667, 0.3333, 0.107], ["Ga", 0.3333, 0.6667, 0.107], ["Ga", 0.3333, 0.1667, 0.107], ["Ga", 0.5, 0.5, 0.107], ["Ga", 0.6667, 0.8333, 0.107], ["Ga", 0.5, 0.0, 0.107], ["Ga", 0.6667, 0.3333, 0.107], ["Ga", 0.8333, 0.6667, 0.107], ["Ga", 0.8333, 0.1667, 0.107], ["N", 0.1667, 0.6667, 0.1202], ["N", 0.3333, 1.0, 0.1202], ["N", 0.1667, 0.1667, 0.1202], ["N", 0.3333, 0.5, 0.1202], ["N", 0.5, 0.8333, 0.1202], ["N", 0.5, 0.3333, 0.1202], ["N", 0.6667, 0.6667, 0.1202], ["N", 0.8333, 1.0, 0.1202], ["N", 0.6667, 0.1667, 0.1202], ["N", 0.8333, 0.5, 0.1202], ["N", 0.0, 0.8333, 0.1202], ["N", 1.0, 0.3333, 0.1202], ["Ga", 0.1667, 0.6667, 0.1605], ["Ga", 0.3333, 1.0, 0.1605], ["Ga", 0.1667, 0.1667, 0.1605], ["Ga", 0.3333, 0.5, 0.1605], ["Ga", 0.5, 0.8333, 0.1605], ["Ga", 0.5, 0.3333, 0.1605], ["Ga", 0.6667, 0.6667, 0.1605], ["Ga", 0.8333, 1.0, 0.1605], ["Ga", 0.6667, 0.1667, 0.1605], ["Ga", 0.8333, 0.5, 0.1605], ["Ga", 0.0, 0.8333, 0.1605], ["Ga", 1.0, 0.3333, 0.1605], ["N", 0.0, 0.5, 0.1737], ["N", 0.1667, 0.8333, 0.1737], ["N", 0.0, 0.0, 0.1737], ["N", 0.1667, 0.3333, 0.1737], ["N", 0.3333, 0.6667, 0.1737], ["N", 0.3333, 0.1667, 0.1737], ["N", 0.5, 0.5, 0.1737], ["N", 0.6667, 0.8333, 0.1737], ["N", 0.5, 0.0, 0.1737], ["N", 0.6667, 0.3333, 0.1737], ["N", 0.8333, 0.6667, 0.1737], ["N", 0.8333, 0.1667, 0.1737], ["Ga", 0.0, 0.5, 0.2141], ["Ga", 0.1667, 0.8333, 0.2141], ["Ga", 0.0, 0.0, 0.2141], ["Ga", 0.1667, 0.3333, 0.2141], ["Ga", 0.3333, 0.6667, 0.2141], ["Ga", 0.3333, 0.1667, 0.2141], ["Ga", 0.5, 0.5, 0.2141], ["Ga", 0.6667, 0.8333, 0.2141], ["Ga", 0.5, 0.0, 0.2141], ["Ga", 0.6667, 0.3333, 0.2141], ["Ga", 0.8333, 0.6667, 0.2141], ["Ga", 0.8333, 0.1667, 0.2141], ["N", 0.1667, 0.6667, 0.2273], ["N", 0.3333, 1.0, 0.2273], ["N", 0.1667, 0.1667, 0.2273], ["N", 0.3333, 0.5, 0.2273], ["N", 0.5, 0.8333, 0.2273], ["N", 0.5, 0.3333, 0.2273], ["N", 0.6667, 0.6667, 0.2273], ["N", 0.8333, 1.0, 0.2273], ["N", 0.6667, 0.1667, 0.2273], ["N", 0.8333, 0.5, 0.2273], ["N", 0.0, 0.8333, 0.2273], ["N", 1.0, 0.3333, 0.2273], ["H", 0.3333, 1.0, 0.2483], ["H", 0.1667, 0.1667, 0.2483], ["H", 0.3333, 0.5, 0.2483], ["H", 0.5, 0.8333, 0.2483], ["H", 0.6667, 0.6667, 0.2483], ["H", 0.6667, 0.1667, 0.2483], ["H", 0.8333, 0.5, 0.2483], ["H", 0.0, 0.8333, 0.2483], ["H", 1.0, 0.3333, 0.2483], ["O", 0.8828, 0.825, 0.9213], ["O", 0.9269, 0.7365, 0.7763], ["Nb", 0.6582, 0.1534, 0.6362], ["Si", 0.2408, 0.2613, 0.9425], ["Nb", 0.885, 0.2914, 0.7988], ["O", 0.0665, 0.5934, 0.7492], ["O", 0.6727, 0.352, 0.959], ["O", 0.4822, 0.7203, 0.6611], ["O", 0.8038, 0.4788, 0.6622], ["O", 0.7896, 0.0228, 0.9048], ["O", 0.0146, 0.0721, 0.8557], ["O", 0.4898, 0.9311, 0.9057], ["O", 0.9901, 0.4647, 0.7073], ["O", 0.5207, 0.7129, 0.8061], ["O", 0.4491, 0.9538, 0.9618], ["Si", 0.2982, 0.0949, 0.7441], ["O", 0.9896, 0.5026, 0.6129], ["O", 0.9948, 0.2722, 0.7707], ["Nb", 0.1618, 0.5245, 0.9403], ["O", 0.7291, 0.1414, 0.8115], ["O", 0.6015, 0.0594, 0.7143], ["O", 0.7206, 0.8713, 0.8589], ["O", 0.8099, 0.1698, 0.616], ["Nb", 0.6803, 0.6839, 0.9464], ["Nb", 0.0422, 0.1668, 0.6412], ["O", 0.7788, 0.2403, 0.6715], ["O", 0.2189, 0.5583, 0.6834], ["O", 0.3279, 0.6651, 0.7577], ["O", 0.8574, 0.0341, 0.6598], ["Nb", 0.1511, 0.2373, 0.8324], ["Nb", 0.6779, 0.8397, 0.6551], ["O", 0.5257, 0.2248, 0.8155], ["O", 0.0076, 0.9705, 0.9663], ["Nb", 0.0236, 0.6399, 0.7826], ["O", 0.0181, 0.504, 0.962], ["O", 0.8637, 0.6468, 0.618], ["O", 0.5506, 0.2953, 0.8972], ["O", 0.885, 0.5105, 0.9046], ["Nb", 0.425, 0.3585, 0.8857], ["O", 0.5011, 0.396, 0.6606], ["Nb", 0.7595, 0.071, 0.6952], ["O", 0.1168, 0.1302, 0.9249], ["Nb", 0.0622, 0.2004, 0.7427], ["O", 0.1821, 0.9726, 0.7637], ["O", 0.2828, 0.2385, 0.8642], ["O", 0.9502, 0.4896, 0.8071], ["Nb", 0.0247, 0.9326, 0.7872], ["O", 0.6749, 0.8422, 0.6172], ["Nb", 0.6828, 0.5235, 0.6434], ["O", 0.0677, 0.6333, 0.6562], ["Nb", 0.3399, 0.8918, 0.9304], ["O", 0.8209, 0.6655, 0.9647], ["O", 0.342, 0.7906, 0.7121], ["Nb", 0.1953, 0.5757, 0.7238], ["O", 0.3012, 0.6491, 0.6169], ["O", 0.5292, 0.5376, 0.9637], ["O", 0.4475, 0.1652, 0.7593], ["O", 0.1498, 0.3019, 0.6151], ["Nb", 0.8885, 0.8987, 0.8425], ["O", 0.1999, 0.7659, 0.7926], ["O", 0.7626, 0.2455, 0.9167], ["O", 0.2887, 0.0196, 0.9208], ["O", 0.4516, 0.7344, 0.8677], ["Nb", 0.4233, 0.9631, 0.696], ["O", 0.1477, 0.1475, 0.8012], ["Nb", 0.0811, 0.9402, 0.9351], ["O", 0.3191, 0.0313, 0.7145], ["O", 0.4838, 0.9505, 0.7869], ["O", 0.3103, 0.621, 0.9644], ["O", 0.0511, 0.8892, 0.8226], ["Nb", 0.4236, 0.6146, 0.8373], ["O", 0.1787, 0.3425, 0.9614], ["O", 0.3176, 0.2038, 0.9623], ["O", 0.7192, 0.6921, 0.6603], ["Nb", 0.6058, 0.8611, 0.8906], ["O", 0.5824, 0.5206, 0.6121], ["O", 0.6076, 0.9901, 0.6635], ["O", 0.6962, 0.5588, 0.9152], ["O", 0.5937, 0.7296, 0.9137], ["O", 0.0775, 0.8019, 0.905], ["Nb", 0.5724, 0.1622, 0.7877], ["O", 0.2855, 0.6494, 0.824], ["O", 0.5178, 0.0196, 0.6146], ["O", 0.0574, 0.3566, 0.9161], ["Nb", 0.9563, 0.433, 0.6712], ["O", 0.6856, 0.8339, 0.9647], ["Nb", 0.3718, 0.2124, 0.6521], ["O", 0.329, 0.8638, 0.6614], ["O", 0.1365, 0.7955, 0.6138], ["O", 0.9396, 0.1698, 0.7133], ["O", 0.4701, 0.1295, 0.6655], ["O", 0.0159, 0.2881, 0.8274], ["Si", 0.0142, 0.6494, 0.6254], ["O", 0.3424, 0.374, 0.919], ["O", 0.7076, 0.8879, 0.6978], ["O", 0.7521, 0.3051, 0.7738], ["Nb", 0.8884, 0.1868, 0.9247], ["O", 0.1869, 0.162, 0.6631], ["O", 0.6569, 0.3154, 0.6192], ["Nb", 0.3794, 0.7597, 0.7904], ["O", 0.8619, 0.1615, 0.9619], ["O", 0.0289, 0.3226, 0.6586], ["Nb", 0.3012, 0.6892, 0.6539], ["O", 0.9966, 0.023, 0.6157], ["O", 0.2277, 0.6888, 0.9201], ["Nb", 0.8931, 0.6855, 0.8971], ["O", 0.1605, 0.847, 0.9593], ["O", 0.1927, 0.4182, 0.732], ["O", 0.865, 0.7261, 0.8615], ["O", 0.2343, 0.1965, 0.7367], ["O", 0.3503, 0.1828, 0.6154], ["O", 0.4973, 0.5178, 0.8655], ["Nb", 0.706, 0.3831, 0.9217], ["O", 0.9712, 0.024, 0.7565], ["O", 0.3045, 0.4216, 0.8274], ["O", 0.8556, 0.922, 0.806]]}, "definitions": "The barrier for holes is the channel's valence edge less the insulator's, and that for electrons is the insulator's conduction edge less the channel's. By our own rule, the glass's valence edge passes over one filled level for every 20 anions, which in oxides usually puts it 0.2 to 0.7 eV under the highest, and with nitrogen can put it further. Its conduction edge passes over up to as many empty levels that are spread over fewer than ten atoms.", "run_times": ["r²SCAN and HSE06 on the channel's crystal (4 atoms): 11 s on 16 vCPUs (Intel Xeon).", "melt, quench and vibrations of the glass with PET-MAD, 6 runs (100 atoms): 766 to 1,734 s each on 4 vCPUs (AMD EPYC, Intel Xeon).", "r²SCAN relaxation of the glass in the DFT code, 6 runs (100 atoms): 225 to 1,044 s each on 16 vCPUs (AMD EPYC, Intel Xeon).", "levels of the glass in the DFT code, once with HSE06 and twice with dielectric-dependent PBE0, 6 runs (100 atoms): 267 to 774 s each on 16 vCPUs (AMD EPYC, Intel Xeon).", "melt and quench of the insulator on the channel with PET-MAD, 10 runs (284 atoms): 726 to 4,429 s each on 16 vCPUs (AMD EPYC, Intel Xeon).", "r²SCAN relaxation of the stack in the DFT code, 10 runs (374 atoms): 495 to 721 s each on 16 vCPUs (AMD EPYC)."]}